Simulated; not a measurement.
{"formula": "ZnGaAlO4", "space_group": "Imma", "property": "point defect", "of": {"defect": "O vacancy", "site": ["O", "8i", 0.2298, 0.25, 0.0176]}, "method": {"name": "r²SCAN supercell at one k-point, searched from several starting structures in PBEsol, corrected for its size, and set against HSE06's band edges", "program": "VASP 6.6.1, with our DFT code for the band edges and the permittivity, and pydefect 0.10.1 for the correction", "known_error": "Seven anion vacancies' levels were 0.6 eV from measured ones on average; formation energies were 0.5 eV off for Schottky and Frenkel pairs, nearly all in halides, and a like calculation of neutral oxygen vacancies was 0.8 eV off."}, "notes": ["The remaining notes are on the crystal's structure and ground state.", "The gap in r²SCAN is typically 20 to 30% too narrow, by our tests."], "caution": "Some of these results are doubtful; see the notes after them.", "values": {"host_band_gap_eV": 5.1, "stable_charges": [2, 1, 0], "further_charges_may_be_stable": true, "transition_levels": [{"charges": "+2/+1", "above_valence_band_eV": 2.9, "below_conduction_band_eV": 2.2}, {"charges": "+1/0", "above_valence_band_eV": 2.93, "below_conduction_band_eV": 2.17}], "formation_energy_with_fermi_level_at_valence_band_top_eV": {"+2": -3.82, "+1": -0.93, "0": 2.0}, "formation_energy_with_fermi_level_in_mid_gap_eV": 1.28, "growth_for_these_energies": {"favours_the_defect": "most", "chemical_potentials_from_elements_at_0_K_eV": {"O": -3.5}, "in_equilibrium_with": ["the phases into which the crystal would decompose, in its place", "elemental Zn", "solid ZnGa₂O₄ from the Materials Project", "solid GaO from our own calculations"]}, "opposite_growth": {"chemical_potentials_from_elements_at_0_K_eV": {"O": -1.1}, "in_equilibrium_with": ["the phases into which the crystal would decompose, in its place", "O₂ gas at 1000 K and 1 bar"], "adds_to_formation_energy_eV": 2.41}, "unpaired_electrons": {"+2": 0, "+1": 1, "0": 0}, "capture_of_a_carrier": {"charge_before": 1, "captures": "hole", "zero_phonon_line_eV": 2.9, "relaxation_energy_eV": 1.25, "mean_phonon_energy_meV": 46, "huang_rhys_factor": 27.0, "classical_barrier_to_nonradiative_capture_eV": 0.55, "emission_peak_if_radiative_eV": 1.65, "emission_width_at_300_K_eV": 0.67}}, "structure": {"cell": {"a": 5.76, "b": 5.835, "c": 8.22}, "sites": [["Zn", "4e", 0, 0.25, 0.6266], ["Ga", "4a", 0, 0, 0], ["Al", "4c", 0.25, 0.25, 0.25], ["O", "8h", 0, 0.0309, 0.2414], ["O", "8i", 0.2298, 0.25, 0.0176]], "relaxed_in": "r²SCAN", "starting_structure": "a calculated one from the Alexandria database"}, "ground_state": {"method": "r²SCAN", "program": "our DFT code", "energy_above_hull_meV_per_atom": 8, "magnetic_order": "none"}, "notes_on_the_results": {"notes": ["Charges from +2 to 0 were calculated, in a supercell of 84 atoms whose images lie 10.0 Å apart. There, at one mean-value k-point, away from Γ, VASP relaxed eight defect structures with PBEsol, and then, with r²SCAN, the best at each charge that the defect held. A relaxation stops, often at its first step in the second functional, once it is predicted to gain under 4 meV more in the first or 8 meV in the second, and that gain is counted. One that runs out of steps may have up to 50 meV left. The size correction (after Kumagai and Oba) uses a static permittivity of 9.4 to 9.7 by axis. Of two sites it is on the one that is lowest at a charge of +2, by 0.08 eV in PBEsol. Its other charges were started only there, and on another site its levels may differ.", "Aligned by the mean electrostatic potential, HSE06's valence-band top lies 0.88 eV below r²SCAN's, and its conduction-band bottom 0.29 eV above r²SCAN's, whose gap is 3.93 eV with the supercell's settings. Unless it is said below, a deep level stays put while those edges move, so its depth changes by that edge's shift.", "At a charge of +2, its nearest Al (at first 1.91 Å away) moves about 0.25 Å outwards, its nearest Zn (at first 1.96 Å away) moves about 0.4 Å outwards, and its 2 nearest Ga (at first 1.98 Å away) move about 0.2 Å outwards. At a charge of +1, with one unpaired electron and 44% of the atoms' spin on one Zn, one O and two Ga, its nearest Al (at first 1.91 Å away) moves about 0.2 Å outwards, its nearest Zn (at first 1.96 Å away) moves by under 0.05 Å on average, and its 2 nearest Ga (at first 1.98 Å away) move about 0.05 Å outwards. At a charge of 0, its nearest Al (at first 1.91 Å away) moves about 0.15 Å outwards, its nearest Zn (at first 1.96 Å away) moves about 0.35 Å inwards, and its 2 nearest Ga (at first 1.98 Å away) move about 0.1 Å inwards.", "These energies put the crystal 8 meV per atom above its competing phases of other formulas, which is within the functional's error, so it is taken as level with them, which narrows the chemical potentials' range or fixes them.", "At a charge of +1 the defect can capture a hole from the valence-band top, which frees 2.90 eV. The atoms then move, by 4.1 amu^½ Å in mass-weighted distance, and give 1.25 eV to phonons, so the emission peaks at 1.65 eV. Of that relaxation, 0.38 eV is the correction for the cell's size, mostly for the ions' polarisation beyond it. The motion and its forces are only those within the cell. By the forces that set off that motion, the phonons' mean energy is 46 meV, and so the Huang–Rhys factor is 27. That makes the band 0.56 eV wide at half its height in the cold, and 0.67 eV at 300 K. The two states' parabolas cross 0.55 eV up, which is the classical barrier to capture without light. Any error in HSE06's gap passes into these energies. Stiff modes rule the phonons' mean energy, so the Huang–Rhys factor is a lower bound. The hole is taken from its band's edge, though by this method it first traps itself in this crystal, by 0.31 eV, which would lower the zero-phonon line by as much. In our tests in GaN, this method's emission peaks were 0.15 to 0.9 eV too low.", "No run was made at a negative charge, since the search stops where PBEsol shows no level of the defect's own for more electrons, so such a state isn't ruled out.", "O₂ is taken as no richer than at 1000 K and 1 bar, and all else is at 0 K. With the Fermi level less than 1.91 eV above the valence-band top its energy is below zero, so it would form until it had pushed the Fermi level back.", "The charge +1 is stable by only 0.02 eV, which is within this method's error, so it may not be stable at all. HSE06 often makes so wide a gap too narrow, by a few tenths of an eV or, in the widest, by over 2 eV, so levels may lie further from one edge or both than is given, and one just inside the true gap may be missed. The edges' error also passes into the formation energies of charged states, and of those with a shallow or localised carrier."]}, "run_times": {"this_property": ["Our DFT code, r²SCAN single point (14 atoms, 4×4×4 k-mesh): 5 s on 4 vCPUs (Intel Xeon 6975P-C).", "Our DFT code, HSE06 single point with band energies (14 atoms, 48 k-points, bands at 2 k-points): 25 s on 16 vCPUs (Intel Xeon).", "Our DFT code, r²SCAN single point with band energies (14 atoms, 5×5×5 k-mesh, bands at 4 k-points): 9 s on 4 vCPUs (Intel Xeon 6975P-C).", "Our DFT code, r²SCAN DFPT Γ-point phonons, permittivity and Born charges with their ground state (14 atoms, 4×4×4 k-mesh, further k-points of its own for the field's response): 63 s on 4 vCPUs (Intel Xeon 6975P-C).", "pydefect, finite-size charge corrections, 9 runs: 2 to 3 s each on 4 vCPUs, summing to 20 s.", "Its runs, timed or not, include those on the perfect crystal, and any on an element, but not those behind its hull of competing phases."]}}